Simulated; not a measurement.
{"formula": "Ce8CoGa3", "space_group": "P6_3mc", "property": "magnetic ground state among collinear orders", "method": {"name": "r²SCAN", "program": "dft", "known_error": "On compounds of Ce, Yb and the actinides in our tests, it told rightly whether a magnet has a net moment or is an antiferromagnet in 29 of 41, and gave moments to 30 of 43 that have no magnetic order. Its competing phases and elements may have used any of our builds. Put on one zero, their energies agreed within 0.13 meV per atom in nine of ten, but about one magnetic run in fifty ended in another state."}, "notes": ["The moments are spins alone, and a site's is that within a sphere whose radius is about 0.4 of its atom's shortest bond.", "A label such as Ce1 counts that element's sites, in the structure's order.", "The polarisation is averaged over about 0.1 eV.", "Moments that are too large can reverse the polarisation's sign, as they do in iron.", "r²SCAN leaves the 4f electron of trivalent Ce at the Fermi level, which can make an insulator a metal. A partly filled 4f shell has several states in r²SCAN, and a calculation can end in one that is up to 0.1 eV per atom above the lowest. r²SCAN puts the magnetic metals Cr, Fe and Co too low in energy beside many of their compounds, so one that has been made can seem unstable, most of all where that element is among its competing phases.", "In our tests r²SCAN made most magnetic metals' net moments too large, a few by over half. A weak moment can be several times too large, and even a large one may not be real.", "The moment on Ce is the spin alone, without the orbital moment, which opposes the spin and is usually larger."], "caution": "Some of these results are doubtful; see the notes after them.", "structure": {"cell": {"a": 10.241, "c": 6.575}, "sites": [["Ce", "2a", 0, 0, 0], ["Ce", "2b", "1/3", "2/3", 0.1331], ["Ce", "6c", 0.1739, 0.8261, 0.7506], ["Ce", "6c", 0.4682, 0.5318, 0.5226], ["Co", "2b", "1/3", "2/3", 0.8129], ["Ga", "6c", 0.1665, 0.8335, 0.2554]], "relaxed_in": "r²SCAN", "starting_structure": "a calculated one from the Materials Project"}, "values": {"magnetic_order": "ferromagnetic", "kind_of_order_is_decided_in_this_method": true, "net_moment_μB_per_formula_unit": 7.46, "magnetisation_T": 0.29, "site_moments_μB": {"Ce1": 1.15, "Ce2": 0.1, "Ce3": 0.79, "Ce4": 0.94, "Co": -0.12, "Ga": -0.06}, "spin_polarisation_at_fermi_level_percent": 53, "list_of_orders": [{"order": "parallel spins", "energy_meV_per_magnetic_atom": 0}, {"order": "spins opposed in half of the Ce3–Ce4 pairs at 3.03 Å, all of the Ce4–Ce4 pairs at 3.48 Å and none of the Ce1–Ce3 pairs at 3.50 Å", "energy_meV_per_magnetic_atom": 14.3}, {"order": "spins opposed in none of the Ce3–Ce4 pairs at 3.03 Å, none of the Ce4–Ce4 pairs at 3.48 Å and all of the Ce1–Ce3 pairs at 3.50 Å", "energy_meV_per_magnetic_atom": 16.1}]}, "ground_state": {"method": "r²SCAN", "program": "dft", "energy_above_hull_meV_per_atom": 31}, "notes_on_the_results": {"notes": ["By their coarse meshes of k-points, the list's energies can be several meV off.", "This is the lowest state found from 12 collinear starts. The list's distances and energies, per magnetic atom, are from rougher runs with fewer k-points, on the structure relaxed from parallel spins. With the two compared states relaxed and with the full k-points, the best other state lies 12.3 meV per magnetic atom higher. The list leaves out further states, from +18.2 up. The atoms that count as magnetic here are 7/8 of the Ce."]}}